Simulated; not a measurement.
{"formula": "Ti5Si2Bi", "space_group": "I4/mcm", "property": "magnetic ground state among collinear orders", "method": {"name": "r²SCAN", "program": "dft", "known_error": "On metals with no moment on V to Ni or in an f shell in our tests, it told rightly whether a magnet has a net moment or is an antiferromagnet in 4 of 7, gave moments to 7 of 18 that have no magnetic order, and made weak magnets' moments several times too large. Its competing phases and elements may have used any of our builds. Put on one zero, their energies agreed within 0.13 meV per atom in nine of ten, but about one magnetic run in fifty ended in another state."}, "notes": ["The values leave out spin–orbit coupling."], "structure": {"cell": {"a": 6.648, "c": 12.238}, "sites": [["Ti", "4c", 0, 0, 0], ["Ti", "16l", 0.1631, 0.6631, 0.1382], ["Si", "8h", 0.3682, 0.8682, 0], ["Bi", "4a", 0, 0, 0.25]], "relaxed_in": "r²SCAN", "starting_structure": "a calculated one from the Alexandria database"}, "values": {"magnetic_order": "none", "kind_of_order_is_decided_in_this_method": true, "net_moment_μB_per_formula_unit": 0.0}, "ground_state": {"method": "r²SCAN", "program": "dft", "energy_above_hull_meV_per_atom": 25}, "notes_on_the_results": {"notes": ["No lower state came from starting with parallel or opposed spins."]}}